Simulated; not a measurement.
{"formula": "La2AlSn8", "space_group": "P4/mmm", "property": "optical response and colour of a metal", "method": {"name": "r²SCAN", "program": "dft", "known_error": "In our tests on 21 metals, its reflectance near 633 nm missed the measured one by 4 percentage points in the median, but by 19 to 28 in copper, TiN and AuAl₂, and in an earlier test by 38 in VN."}, "notes": ["The spectrum is that of independent particles, without local fields or spin–orbit coupling. The free electrons' damping isn't calculated, but taken as 0.1 eV. The transitions between bands are smeared by 0.1 eV, and their lifetimes, which would smooth peaks and dips, are left out.", "A reflectance is a flat surface's at normal incidence, and the colour is that of its mirror reflection in daylight. They and ε are means over polarisations. The film is free-standing and has that mean ε, and the sunlight is AM1.5G. The sphere is far smaller than the wavelength, and a value for a range is a mean over photon energy.", "r²SCAN misplaces the f levels of La, so the transitions from or to them are unreliable.", "The lowest plasmon is taken as the first energy at which ε₁ rises through zero with an ε₂ under 2, or under 5 if that zero is sharp. The strongest peak of energy loss can lie far higher. Over 8 eV ε₁ often grazes zero, so the plasmon can be many eV wide, and another zero could have counted. Its energy hasn't been tested against measurement.", "The remaining notes are on the crystal's structure and ground state.", "r²SCAN puts grey tin, the reference for Sn, about 0.1 eV per atom too far below white tin, the metal (against the real difference in Mehl et al., arXiv:2010.07168). So a metal's formation energy can be about 0.1 eV too high for each Sn atom, as our fit to measured intermetallics also finds, with a wide scatter. That changes its energy above the hull only where elemental Sn is a competing phase."], "values": {"unscreened_plasma_energy_of_free_electrons_eV": 5.69, "least_unscreened_plasma_energy_over_polarisations_eV": 4.56, "polarisation_of_plasmon_and_onset": "across c", "lowest_plasmon_eV": 13.39, "interband_onset_eV": null, "reflectance_percent": {"450 nm": 67, "550 nm": 72, "633 nm": 73, "650 nm": 74}, "permittivity_at_633_nm": {"ε1": -19, "ε2": 21}, "interband_ε2": {"0.5 eV": 139, "0.75 eV": 65, "1 eV": 46, "1.25 eV": 41, "1.5 eV": 32, "2 eV": 20, "3 eV": 12, "5 eV": 5.5}, "plasmonic_quality_−ε1/ε2_at_633_nm": 0.88, "colour_CIELAB": {"L*": 88, "a*": -1, "b*": 4, "C*": 4}, "sunlight_absorbed_by_an_opaque_piece_percent": 23, "daylight_through_a_10_nm_film_percent": 19, "width_of_hyperbolic_range_eV": 0.0, "absorption_of_a_small_sphere_in_water_um2_per_um3": {"400 to 700 nm": 13, "700 to 1350 nm": 2.5}, "mean_interband_ε2_from_800_to_2500_nm": 57}, "structure": {"cell": {"a": 4.752, "c": 13.328}, "sites": [["La", "2g", 0, 0, 0.3241], ["Al", "1a", 0, 0, 0], ["Sn", "2e", 0, 0.5, 0.5], ["Sn", "2h", 0.5, 0.5, 0.3153], ["Sn", "4i", 0, 0.5, 0.1271]], "relaxed_in": "r²SCAN", "starting_structure": "a calculated one from the Alexandria database"}, "ground_state": {"method": "r²SCAN", "program": "dft", "energy_above_hull_meV_per_atom": 100, "magnetic_order": "none"}, "notes_on_the_results": {"notes": ["The free electrons' plasma energy is 5.69 eV (6.2 across c and 4.6 along c). The plasmon is given for light polarised across c, where the crystal conducts best. With the transitions between bands, the lowest plasmon lies at 13.39 eV, where that polarisation's ε₁ rises through zero and ε₂, with the free electrons' part, is 0.22.", "For light polarised across c, the ε₂ of the transitions between bands is already over 1 at 0.3 eV, the lowest energy that is looked at, so no onset is given. A clear window, in which it stays under 1 just above the plasmon, is looked for only where the plasmon lies under 5 eV.", "At 633 nm, depending on the polarisation, it reflects 70% across c and 79% along c, a contrast of 8 points by the unrounded values.", "The absorption of a small sphere of it in water has no strong, clear peak between 0.5 and 5 eV, but rises to 76 μm² per μm³ by 5 eV. The sphere's plasmon needs ε₁ near −3.5 and a small ε₂."]}, "run_times": {"this_property": ["r²SCAN single point with independent-particle optics (11 atoms, 196 k-points, 98-point k-mesh for the optics, 177 bands, k·p interpolation between the k-points): 86 s on 4 vCPUs (AMD EPYC)."]}}